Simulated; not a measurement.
{"formula": "Ba2YCu4O8", "space_group": "Cmmm", "property": "relaxed structure and ground state", "method": {"name": "PBE+D3", "program": "dft", "in_general": "The crystal is relaxed with density functional theory in a plane-wave PAW code, using PBE+D3, with spin. That is PBE, a GGA functional, with the D3(BJ) correction for dispersion forces. DFT starts from a learned potential's guess (PET-MAD or PET-OMat) where that lies near the starting structure, and from the starting structure too where the guess goes far. A few collinear magnetic orders are tried wherever a moment survives, and the relaxation keeps the starting symmetry unless such an order lowers it. All this is at 0 K, for perfectly ordered crystals, without zero-point energy, spin–orbit coupling or a Hubbard U."}, "structure": {"cell": {"a": 3.877, "b": 27.095, "c": 3.842}, "sites": [["Ba", "4i", 0, 0.1356, 0], ["Y", "2a", 0, 0, 0], ["Cu", "4j", 0, 0.2874, 0.5], ["Cu", "4j", 0, 0.4385, 0.5], ["O", "4i", 0, 0.4476, 0], ["O", "4j", 0, 0.0524, 0.5], ["O", "4j", 0, 0.2178, 0.5], ["O", "4j", 0, 0.3553, 0.5]], "relaxed_in": "PBE+D3", "starting_structure": "a measured one from the Crystallography Open Database", "before_relaxation": {"space_group": "Cmmm", "cell": {"a": 3.871, "b": 27.231, "c": 3.84}, "sites": [["Ba", "4i", 0, 0.135, 0], ["Y", "2a", 0, 0, 0], ["Cu", "4j", 0, 0.287, 0.5], ["Cu", "4j", 0, 0.4386, 0.5], ["O", "4i", 0, 0.4475, 0], ["O", "4j", 0, 0.0521, 0.5], ["O", "4j", 0, 0.2182, 0.5], ["O", "4j", 0, 0.3544, 0.5]]}}, "values": {"volume_Å3_per_atom": 13.45, "density_g_per_cm3": 6.14, "formation_energy_eV_per_atom": -1.702, "band_gap_eV": 0.0, "magnetic_order": "none"}, "measured": ["Measured at 295 K: a = 3.871 Å, b = 27.231 Å and c = 3.840 Å (Lightfoot et al., Acta Crystallographica C, 1991; COD 1000031). The relaxed volume is 0.3% smaller. In the measured cell, the relaxed fractional coordinates put every atom within 0.03 Å of its measured place."], "notes_on_the_results": {"notes": ["Relaxed Ba₂YCu₄O₈: space group Cmmm, 15 atoms in the primitive cell, 13.45 Å³ per atom, 6.14 g/cm³", "Neighbours: Ba has 10 O at 2.74 to 2.97 Å. Y has 8 O (4 at 2.39 and 4 at 2.40 Å) [YO₈ cube]. Cu1 has 4 O (1 at 1.84, 1 at 1.89 and 2 at 1.94 Å) [CuO₄ square, angles 86 to 94°]. Cu2 has 5 O (2 at 1.94, 2 at 1.95 and 1 at 2.25 Å) [CuO₅ square pyramid]. O1 and O2 have 2 Cu at 1.94 to 1.95 Å (165 to 166° apart), 2 Y at 2.39 to 2.40 Å and 2 Ba at 2.96 to 2.97 Å. O3 has 3 Cu (1 at 1.89 and 2 at 1.94 Å) and 2 Ba at 2.94 Å. O4 has 2 Cu at 1.84 and 2.25 Å (180° apart) and 4 Ba at 2.74 Å. The shortest Cu–Cu distance is 2.81 Å, Y–Cu 3.20 Å, Ba–Cu 3.39 Å, Ba–Y 3.67 Å, Ba–Ba 3.84 Å and Y–Y 3.84 Å.", "Formation energy: −1.702 eV per atom, from bcc Ba (space group Im-3m), hcp Y (space group P6_3/mmc), fcc Cu (space group Fm-3m) and O₂ molecules.", "Magnetism: no moments. No lower state came from starting with parallel or opposed spins.", "Band gap (PBE+D3): none, so it is a metal. The density of states at the Fermi level, averaged over about 0.1 eV, is 0.24 per eV per atom."]}, "run_times": {"this_calculation": ["PBE+D3 single point, 16 runs: from 7 s (15 atoms, 112 k-points, light settings) to 36 s (30 atoms, 60 k-points, spin-polarised, light settings) on 4 vCPUs, summing to 4.6 min.", "PBE+D3 single point, 4 runs (30 atoms, spin-polarised, light settings): from 21 s (80 k-points) to 25 s (98 k-points) on 16 vCPUs (Intel Xeon), summing to 93 s.", "PBE+D3 relaxation (15 atoms, 196 k-points, 6 steps): 10 s on 16 vCPUs (Intel Xeon).", "PBE+D3 single point with band energies (15 atoms, 196 k-points, bands at 200 k-points): 11 s on 16 vCPUs (Intel Xeon).", "s-dftd3, D3 dispersion energies at several volumes (15 atoms): 2 s on 4 vCPUs (AMD EPYC).", "Together these used 49 vCPU-minutes."]}}